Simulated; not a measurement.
{"formula": "HfRh2Ag", "space_group": "P4/mmm", "property": "optical response and colour of a metal", "method": {"name": "r²SCAN", "program": "dft", "known_error": "In our tests on 21 metals, its reflectance near 633 nm missed the measured one by 4 percentage points in the median, but by 19 to 28 in copper, TiN and AuAl₂, and in an earlier test by 38 in VN."}, "notes": ["The spectrum is that of independent particles, without local fields or spin–orbit coupling. The free electrons' damping isn't calculated, but taken as 0.1 eV. The transitions between bands are smeared by 0.1 eV, and their lifetimes, which would smooth peaks and dips, are left out.", "A reflectance is a flat surface's at normal incidence, and the colour is that of its mirror reflection in daylight. They and ε are means over polarisations. The film is free-standing and has that mean ε, and the sunlight is AM1.5G. The sphere is far smaller than the wavelength, and a value for a range is a mean over photon energy.", "r²SCAN puts the filled d bands of Ag too high, so any transitions from them begin too low, in a true metal by some tenths of an eV.", "The lowest plasmon is taken as the first energy at which ε₁ rises through zero with an ε₂ under 2, or under 5 if that zero is sharp. The strongest peak of energy loss can lie far higher. Over 8 eV ε₁ often grazes zero, so the plasmon can be many eV wide, and another zero could have counted. Its energy hasn't been tested against measurement."], "values": {"unscreened_plasma_energy_of_free_electrons_eV": 4.18, "least_unscreened_plasma_energy_over_polarisations_eV": 3.63, "polarisation_of_plasmon_and_onset": "across c", "lowest_plasmon_eV": 12.72, "interband_onset_eV": null, "reflectance_percent": {"450 nm": 60, "550 nm": 56, "633 nm": 52, "650 nm": 50}, "permittivity_at_633_nm": {"ε1": 24, "ε2": 22}, "interband_ε2": {"0.5 eV": 28, "0.75 eV": 28, "1 eV": 25, "1.25 eV": 12, "1.5 eV": 11, "2 eV": 24, "3 eV": 25, "5 eV": 10}, "colour_CIELAB": {"L*": 79, "a*": -1, "b*": -4, "C*": 4}, "sunlight_absorbed_by_an_opaque_piece_percent": 45, "daylight_through_a_10_nm_film_percent": 13, "width_of_hyperbolic_range_eV": 0.0, "absorption_of_a_small_sphere_in_water_um2_per_um3": {"400 to 700 nm": 7.4, "700 to 1350 nm": 5.3}, "mean_interband_ε2_from_800_to_2500_nm": 21}, "structure": {"cell": {"a": 4.119, "c": 3.716}, "sites": [["Hf", "1a", 0, 0, 0], ["Rh", "2e", 0, 0.5, 0.5], ["Ag", "1c", 0.5, 0.5, 0]], "relaxed_in": "r²SCAN", "starting_structure": "a calculated one from the Alexandria database"}, "ground_state": {"method": "r²SCAN", "program": "dft", "energy_above_hull_meV_per_atom": 106, "magnetic_order": "none"}, "notes_on_the_results": {"notes": ["The free electrons' plasma energy is 4.18 eV (4.4 across c and 3.6 along c). The plasmon is given for light polarised across c, where the crystal conducts best. That polarisation's ε₁ first rises through zero at 1.35 eV, but with an ε₂ of 11 that is too damped to count as a plasmon. The lowest zero that is sharp, or has little loss, is the plasmon at 12.72 eV.", "Up to 8 eV, the mean ε₂ of the transitions between bands has a local peak of 34 at 2.5 eV. For light polarised across c, the ε₂ of the transitions between bands is already over 1 at 0.3 eV, the lowest energy that is looked at, so no onset is given. A clear window, in which it stays under 1 just above the plasmon, is looked for only where the plasmon lies under 5 eV.", "At 633 nm, depending on the polarisation, it reflects 49% across c and 56% along c, a contrast of 7 points.", "Between 0.5 and 5 eV, a small sphere of it in water absorbs with its most prominent peak at 1.33 eV, where its cross-section for each volume is 8.5 μm² per μm³ and ε is −0.94 + 12i for the polarisation that absorbs most. By 5 eV that cross-section has risen further, to 43. The sphere's plasmon needs ε₁ near −3.5 and a small ε₂.", "From 0.65 eV to 1.34 eV, ε₁ is negative for one polarisation and positive for another, and that is the widest of several such stretches. But to count as hyperbolic it has to be larger in size than ε₂ in both, and no such range is 0.05 eV wide. Within that stretch it comes nearest at 1.12 eV, where ε is −12 + 22i across c and 11 + 15i along c."]}, "run_times": {"this_property": ["r²SCAN single point with independent-particle optics (4 atoms, 972 k-points, 75 bands, k·p interpolation between the k-points): 48 s on 4 vCPUs (Intel Xeon)."]}}